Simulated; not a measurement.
{"formula": "Cs2HgCl4", "space_group": "Pnma", "property": "relaxed structure and ground state", "method": {"name": "r²SCAN0", "program": "dft", "in_general": "The crystal is relaxed with density functional theory in a plane-wave PAW code, using r²SCAN0, a hybrid of r²SCAN with a quarter of exact exchange, with spin. DFT starts from a learned potential's guess (PET-MAD or PET-OMat) where that lies near the starting structure, and from the starting structure too where the guess goes far. A few collinear magnetic orders are tried wherever a moment survives, and the relaxation keeps the starting symmetry unless such an order lowers it. All this is at 0 K, for perfectly ordered crystals, without zero-point energy, spin–orbit coupling, a Hubbard U or long-range dispersion forces. Here r²SCAN relaxes each crystal first and searches its magnetic orders. r²SCAN0 then relaxes it again on a coarser k-mesh, and its energy is corrected to the usual mesh by the change that r²SCAN shows between the two. In HSE06, where we tested it, that leaves an error of about 2 meV per atom in an insulator, and up to 20 in a metal. Where both functionals give a crystal no moments and a gap of over 0.15 eV, and r²SCAN shows that the coarser mesh displaces its structure, that is corrected in the same way."}, "structure": {"cell": {"a": 9.9, "b": 7.54, "c": 13.727}, "sites": [["Cs", "4c", 0.0166, 0.25, 0.1798], ["Cs", "4c", 0.3851, 0.25, 0.9275], ["Hg", "4c", 0.2889, 0.25, 0.5739], ["Cl", "4c", 0.0353, 0.25, 0.9188], ["Cl", "4c", 0.181, 0.25, 0.4069], ["Cl", "8d", 0.1754, 0.5108, 0.6507]], "relaxed_in": "r²SCAN0", "starting_structure": "a calculated one from the Materials Project", "before_relaxation": {"space_group": "Pnma", "cell": {"a": 9.948, "b": 7.573, "c": 13.672}, "sites": [["Cs", "4c", 0.0157, 0.25, 0.1773], ["Cs", "4c", 0.3851, 0.25, 0.9252], ["Hg", "4c", 0.2881, 0.25, 0.5756], ["Cl", "4c", 0.0354, 0.25, 0.9144], ["Cl", "4c", 0.1788, 0.25, 0.4069], ["Cl", "8d", 0.1754, 0.5139, 0.6519]]}}, "values": {"volume_Å3_per_atom": 36.6, "density_g_per_cm3": 3.94, "formation_energy_eV_per_atom": -1.709, "band_gap_eV": 5.39, "least_direct_gap_eV": 5.39, "magnetic_order": "none"}, "notes_on_the_results": {"notes": ["Relaxed Cs₂HgCl₄: space group Pnma, 28 atoms in the primitive cell, 36.60 Å³ per atom, 3.94 g/cm³", "Neighbours: Cs1 has 9 Cl (7 at 3.50 to 3.59 and 2 at 4.04 Å). Cs2 has 8 Cl at 3.47 to 3.84 Å. Hg has 4 Cl (1 at 2.44, 2 at 2.50 and 1 at 2.53 Å) [HgCl₄ tetrahedron, angles 101 to 117°]. Cl1 has 1 Hg at 2.44 Å and 4 Cs (1 at 3.47, 1 at 3.59 and 2 at 4.04 Å). Cl2 has 1 Hg at 2.53 Å and 5 Cs at 3.52 to 3.84 Å. Cl3 has 1 Hg at 2.50 Å and 4 Cs at 3.50 to 3.64 Å. The shortest Cs–Hg distance is 4.00 Å.", "Formation energy: −1.709 eV per atom, from bcc Cs (space group Im-3m), bcc Hg (space group Im-3m; r²SCAN0 puts this form 18 meV per atom lower than α-Hg) and Cl₂ molecules.", "Magnetism: no moments.", "r²SCAN had relaxed the crystal to 36.67 Å³ per atom.", "Band gap (r²SCAN0): 5.39 eV, direct, at Γ. On this structure r²SCAN's gap is 3.54 eV, and direct."]}, "run_times": {"this_calculation": ["The learned potential PET-MAD, first guess at the structure, which DFT may not use (28 atoms): 12 s on 4 vCPUs (AMD EPYC).", "r²SCAN single point, 2 runs (28 atoms): 16 s (4 k-points) and 66 s (12 k-points, spin-polarised) on 4 vCPUs (Intel Xeon).", "r²SCAN single point (28 atoms, 54 k-points): 11 s on 16 vCPUs (AMD EPYC).", "r²SCAN relaxation, 2 runs (28 atoms): 16 s (12 k-points, 7 steps) and 17 s (54 k-points, 2 steps) on 16 vCPUs (AMD EPYC).", "r²SCAN0 relaxation (28 atoms, 4 k-points, 4 steps): 62 s on 16 vCPUs (AMD EPYC).", "r²SCAN single point with band energies (28 atoms, 12 k-points, bands at 28 k-points): 20 s on 16 vCPUs (AMD EPYC).", "r²SCAN single point with band energies (28 atoms, 12 k-points, bands at 4 k-points): 38 s on 4 vCPUs (Intel Xeon).", "r²SCAN0 single point (28 atoms, 4 k-points): 28 s on 32 vCPUs (AMD EPYC).", "Together these used 57 vCPU-minutes."]}}